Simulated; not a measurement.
{"formula": "Sc2NiZn3", "space_group": "R-3m", "property": "relaxed structure and formation energy", "method": {"name": "r²SCAN", "program": "dft", "known_error": "On alloys and other crystals with few anions or none in our tests, it missed measured formation enthalpies by 0.05 eV per atom and volumes by 1.5% on average. Its competing phases and elements may have used any of our builds. Put on one zero, their energies agreed within 0.13 meV per atom in nine of ten, but about one magnetic run in fifty ended in another state."}, "notes": ["A learned potential took the relaxation's first steps, and DFT finished it. No distortion of lower symmetry was looked for, except any that an order of spins or orbitals brings, so the crystal may be unstable against one.", "The hull is built from a list of measured and predicted phases of these elements, in the same method. Most of those were relaxed by a learned potential and then loosely by DFT, which in a few left the potential's cell as it was.", "In our tests the cohesive energies of 22 transition metals missed by 0.4 eV per atom on average, and a compound carries its elements' errors in proportion.", "The states at the Fermi level are averaged over about 0.1 eV.", "The formation energy is relative to hcp Sc (ferromagnetic in r²SCAN, unlike the real metal; the moments lower that metal by about 40 meV per Sc atom), ferromagnetic fcc Ni and hcp Zn.", "Our list of phases has no other structure of this formula, so none was compared."], "structure": {"cell": {"a": 5.09, "c": 12.558}, "sites": [["Sc", "6c", 0, 0, 0.3738], ["Ni", "3a", 0, 0, 0], ["Zn", "9d", 0.5, 0, 0.5]], "relaxed_in": "r²SCAN", "before_relaxation": {"source": "a calculated one from the Alexandria database", "space_group": "R-3m", "cell": {"a": 5.151, "c": 12.655}, "sites": [["Sc", "6c", 0, 0, 0.3742], ["Ni", "3a", 0, 0, 0], ["Zn", "9d", 0.5, 0, 0.5]]}}, "values": {"formation_energy_eV_per_atom": -0.407, "energy_above_hull_meV_per_atom": 37, "cohesive_energy_eV_per_atom": 3.26, "band_gap_eV": 0.0, "states_at_fermi_level_per_eV_per_atom": 0.62, "unenhanced_sommerfeld_coefficient_mJ_per_K2_per_mol_of_atoms": 1.45, "density_g_per_cm3": 6.09, "volume_Å3_per_atom": 15.65, "magnetic_order": "none", "dimensions_of_bonding": 3, "is_polar": false, "nearest_neighbours_Å": {"Zn–Zn": 2.55, "Ni–Zn": 2.56, "Sc–Ni": 2.98}, "neighbours": {"Sc": "3 Ni at 2.98 Å, 9 Zn (3 at 2.99 and 6 at 3.00 Å) and 4 Sc (3 at 3.11 and 1 at 3.17 Å)", "Ni": "6 Zn at 2.56 Å and 6 Sc at 2.98 Å [icosahedron]", "Zn": "4 Zn at 2.55 Å, 2 Ni at 2.56 Å and 6 Sc (2 at 2.99 and 4 at 3.00 Å) [icosahedron]"}, "lowest_mixture_of_other_formulas": [{"formula": "ScZn2", "space_group": "P6/mmm", "share_of_atoms": 0.5, "formation_energy_eV_per_atom": -0.407, "structure_is_by_analogy": true}, {"formula": "ScNiZn", "space_group": "Cmcm", "share_of_atoms": 0.5, "formation_energy_eV_per_atom": -0.48, "structure_is_by_analogy": true}], "energy_above_that_mixture_meV_per_atom": 37}, "notes_on_the_results": {"notes": ["No lower state came from starting with parallel or opposed spins."]}, "run_times": {"relaxation_and_ground_state": ["The learned potential PET-OMat, first guess at the structure, which DFT may not use (6 atoms): 9 s on 4 vCPUs (AMD EPYC).", "r²SCAN single point, 10 runs: from 6 s (6 atoms, 7×7×7 k-mesh, light settings) to 17 s (12 atoms, 196 k-points, spin-polarised, light settings) on 4 vCPUs (AMD EPYC), summing to 89 s.", "r²SCAN single point, 2 runs (12 atoms, spin-polarised, light settings): 11 s (256 k-points) and 12 s (216 k-points) on 16 vCPUs (AMD EPYC).", "r²SCAN relaxation (6 atoms, 432 k-points, 6 steps): 14 s on 4 vCPUs (AMD EPYC).", "r²SCAN single point with band energies (6 atoms, 8×8×8 k-mesh, bands at 247 k-points): 12 s on 4 vCPUs (AMD EPYC).", "Together these used 14 vCPU-minutes."]}}